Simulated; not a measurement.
{"property": "core-level binding energies and their shifts (XPS)", "surface": "Ir(111), with a quarter layer of O in fcc hollows (2×2)", "species": "SiH3(NMe2) ((dimethylamino)silane), adsorbed whole. Its N is bonded to 1 Ir of the surface.", "structure_from": "r²SCAN+rVV10 in our DFT code relaxed it, after a search with a learned potential. It's the lowest structure found in which the adsorbate stays whole, but the search also met a lower product of a reaction. In that functional it lies at -1.43 eV from the clean slab and the free adsorbate.", "series": ["Core levels after adsorption of the dimethylaminosilanes on Ir(111), with a quarter layer of O in fcc hollows (2×2), changing the number of amino groups", "Core levels after adsorption of the monoaminosilanes on Ir(111), with a quarter layer of O in fcc hollows (2×2), changing the amino group", "Core levels after adsorption of SiH3(NMe2) on metals with adsorbed O, changing the metal, with its usual cover of O"], "slab": "The slab was cut from the bulk crystal, with 4 atomic layers. The lowest 2 are held at the bulk's places. Here its cell has 64 Ir, 4 O, Si, 9 H, 2 C and N in all, on 1.02 nm², which makes 0.98 of the added species per nm².", "definition": "A binding energy is the energy that takes one electron out of that atom's core shell, with the other electrons relaxed and the nuclei held, as in the main line of an X-ray photoelectron spectrum (XPS). It counts from the Fermi level. For a shift from a gas, the clean face's work function is added. A shift is this line less the other, so that a positive one is a higher binding energy. Its initial-state part is the change in the depth of the shell's Kohn–Sham level without a hole, and its final-state part is the rest, which is negative where the hole is better screened. Satellites, multiplets and vibrations are left out.", "method": "Plane-wave PAW DFT in VASP 6.6.1, in r²SCAN, RPBE and PBEsol, all on that one structure, with a cutoff of 450 eV, real-space projectors, Gaussian smearing of 0.15 eV, a shifted 3×3 mesh, and the Coulomb kernel cut off across the vacuum. The PAW files are Ir, O, Si_GW, H, C and N_GW. Each energy is the difference of two self-consistent total energies, with and without the hole (ΔSCF). The hole is spherical and has no spin, and the rest of the core is frozen. The runs have no spin. The electron goes to the Fermi level. Our own classical correction, for a charge and its mirror image with the calculated dipole, takes out the repulsion of the hole's periodic images. Charges are Bader's, from critic2, and count the hole's own. They're only a rough guide to a shift, since a hole makes its atom's basin swell, and the border between two atoms of one element moves easily. So a species' gain of Bader electrons overstates what the hole draws from the slab, most of all where its atom is bonded to the surface. A bond here is a distance within about 0.4 Å of the sum of two covalent radii.", "scale": "The calculation gives only differences, so each functional is made to match one measured line of each element, which no shift depends on: Si 2p3/2 at 107.1 eV in SiH4 gas (our estimate from the 107.3 eV that Ozaki et al., 2016 give for Si 2p, which we take for the doublet's centre); N 1s at 405.52 eV in NH3 gas (as given by Jana and Herbert, 2023); C 1s at 290.84 eV in CH4 gas (as given by Wang and Chong, 2025); Ir 4f7/2 at 60.8 eV from the Fermi level in iridium (as given by the X-Ray Data Booklet).", "known_errors": "Our lab check was on faces of metals, clean and with atoms or small molecules. r²SCAN missed 19 measured shifts of the substrate's own top atoms by 0.07 eV on average, or 20% of their mean size (RPBE by 0.06 eV and PBEsol by 0.06 eV), and by 0.1 at most, and had the right sign in 15 of the 15 of 0.2 eV or more. It missed 34 binding energies by 0.20 eV on average, or 0.05% (RPBE by 0.26 eV and PBEsol by 0.27 eV), and by 0.7 at most. In a change of those from one species or surface to another it missed by 0.29 eV, or 23% of the changes' mean size. That met our own marks. It had no case like this one, with such a species on this sort of substrate, so these values' errors may be larger. On the molecules by which we chose the PAW files, r²SCAN's shifts differed on average from those of all-electron PySCF, whose whole core relaxes, by 0.18 eV for Si (7%; 6 molecules; 0.11 eV in the final-state part alone), 0.04 eV for N (1%; 8 molecules; 0.02 eV in the final-state part alone) and 0.05 eV for C (1%; 10 molecules; 0.03 eV in the final-state part alone). No all-electron calculation has tested the frozen core of Ir. In tests on Al, Cu or Ru, a line moved by 0.02 eV on average and 0.07 at most with the holes twice as far apart, at the same coverage (6 holes, in PBEsol); by 0.01 eV on average and 0.02 at most with a finer k-mesh (6 holes, in PBEsol); by 0.04 eV on average and 0.14 at most with a cutoff of 600 eV and exact projectors (6 holes, in r²SCAN). At the top of a tall species the holes' distance moved one by 0.11 eV. No thicker slab of a metal was tested. No shift of a surface species from a free molecule was checked against measurements, and such a one also has the error of the face's vacuum level. The lines are for this coverage, and include the field of the species in the other cells. In three PBEsol tests outside metals, a quarter of the coverage moved a line by 0.14 to 0.37 eV, or 14 to 27% of the species' change to the vacuum level. A line also depends on its structure: bonds 0.02 Å shorter moved one molecule's Hf 4f by 0.22 eV.", "substrate": {"about": "Its own lines are of a hole in a supercell of 64 atoms of the bulk crystal, at the slab's calculated lattice. The scales' crystals have lattices of their own, so even a pure metal's line can differ a little from the one that sets its scale.", "binding_energy_eV": {"Ir 4f7/2": {"r²SCAN": 60.81, "RPBE": 60.81, "PBEsol": 60.81}}, "clean_face's_work_function_eV": {"r²SCAN": 5.71, "RPBE": 5.47, "PBEsol": 5.73}, "work_function_with_the_species_in_r²SCAN_eV": 4.64}, "lines": [{"line": "Si 2p3/2", "atom": "Si1", "which_is": "Si in SiH3(NMe2), bonded to 3 H and N", "atoms_like_it_with_itself": 1, "bond_lengths_ang": {"H": [1.47, 1.47, 1.49], "N": [1.82]}, "height_over_the_clean_face's_outermost_heavy_atom_ang": 2.0, "binding_energy_eV": {"r²SCAN": 100.61, "RPBE": 100.68, "PBEsol": 100.56}, "shifts": [{"from": "free SiH3(NMe2)'s Si bonded to 3 H and N", "eV": {"r²SCAN": -0.39, "RPBE": -0.51, "PBEsol": -0.38}, "initial-state_part_in_r²SCAN_eV": 1.73, "final-state_part_in_r²SCAN_eV": -2.12}], "in_r²SCAN": {"bader_charge_without_and_with_the_hole_e": [2.69, 1.86], "species'_gain_of_bader_electrons_with_the_hole": 0.43, "correction_for_the_hole's_images_already_included_eV": -0.09}}, {"line": "N 1s", "atom": "N2", "which_is": "N in SiH3(NMe2), bonded to 2 C and Si, and to Ir of the surface", "atoms_like_it_with_itself": 1, "bond_lengths_ang": {"C": [1.49, 1.49], "Si": [1.82], "surface Ir": [2.28]}, "height_over_the_clean_face's_outermost_heavy_atom_ang": 1.2, "binding_energy_eV": {"r²SCAN": 399.07, "RPBE": 399.17, "PBEsol": 399.26}, "shifts": [{"from": "free SiH3(NMe2)'s N bonded to 2 C and Si", "eV": {"r²SCAN": 0.44, "RPBE": 0.33, "PBEsol": 0.48}, "initial-state_part_in_r²SCAN_eV": 3.25, "final-state_part_in_r²SCAN_eV": -2.81}], "in_r²SCAN": {"bader_charge_without_and_with_the_hole_e": [-1.37, -1.26], "species'_gain_of_bader_electrons_with_the_hole": 0.44, "correction_for_the_hole's_images_already_included_eV": -0.06}}, {"line": "C 1s", "atom": "C3", "which_is": "C in SiH3(NMe2), bonded to 3 H and N", "atoms_like_it_with_itself": 2, "bond_lengths_ang": {"H": [1.09, 1.09, 1.1], "N": [1.49]}, "height_over_the_clean_face's_outermost_heavy_atom_ang": 1.8, "binding_energy_eV": {"r²SCAN": 285.06, "RPBE": 285.12, "PBEsol": 285.04}, "shifts": [{"from": "free SiH3(NMe2)'s C bonded to 3 H and N", "eV": {"r²SCAN": -0.77, "RPBE": -0.88, "PBEsol": -0.76}, "initial-state_part_in_r²SCAN_eV": 1.45, "final-state_part_in_r²SCAN_eV": -2.22}], "in_r²SCAN": {"bader_charge_without_and_with_the_hole_e": [0.24, -0.83], "species'_gain_of_bader_electrons_with_the_hole": 0.35, "correction_for_the_hole's_images_already_included_eV": -0.09}}, {"line": "Ir 4f7/2", "atom": "Ir4", "which_is": "surface Ir bonded to 9 Ir, and to N of the species", "atoms_like_it_with_itself": 1, "bond_lengths_ang": {"Ir": "2.72 to 2.83", "species N": [2.28]}, "height_over_the_clean_face's_outermost_heavy_atom_ang": -1.1, "binding_energy_eV": {"r²SCAN": 60.39, "RPBE": 60.39, "PBEsol": 60.41}, "shifts": [{"from": "the substrate's own line", "eV": {"r²SCAN": -0.41, "RPBE": -0.42, "PBEsol": -0.4}, "initial-state_part_in_r²SCAN_eV": -0.5, "final-state_part_in_r²SCAN_eV": 0.09}], "in_r²SCAN": {"bader_charge_without_and_with_the_hole_e": [0.11, -0.05], "correction_for_the_hole's_images_already_included_eV": 0.0}}], "agreement_of_the_functionals": {"shifts_whose_sign_they_agree_on": 4, "shifts_whose_sign_they_disagree_on": 0, "their_mean_span": "0.11 eV, or 21% of the shifts' mean size"}, "clean_face's_top_atoms'_binding_energies_in_r²SCAN_eV": ["Ir bonded to O and 9 Ir, 1.2 Å deep: 60.71", "Ir bonded to 9 Ir, 1.3 Å deep: 60.08", "Ir bonded to 12 Ir, 3.4 Å deep: 60.88"], "structure": {"about": "In Å, with z along the outward normal. The atoms with lines are numbered, and the rest of the species and the slab's nearest atoms follow.", "cell_ang": [[10.844, 0.0, 0.0], [-5.422, 9.391, 0.0], [0.0, 0.0, 22.0]], "atoms": ["Si1 0.00 0.00 0.00", "N2 1.44 0.83 -0.75", "C3 2.64 0.14 -0.18", "Ir4 1.46 0.84 -3.03", "H -0.02 -1.43 -0.33", "H -1.25 0.70 -0.33", "H 0.27 0.16 1.46", "C 1.44 2.21 -0.18", "H 2.34 2.74 -0.51", "H 1.46 2.15 0.92", "H 0.56 2.75 -0.50", "H 3.54 0.65 -0.51", "H 2.59 0.19 0.92", "H 2.66 -0.90 -0.50", "O 1.48 -2.31 -1.97", "O -1.26 2.44 -1.98", "O 4.19 2.43 -1.96", "Ir 0.05 -1.47 -3.18", "Ir -1.26 0.77 -3.17", "Ir 2.77 3.23 -3.19", "Ir 4.19 0.79 -3.18", "Ir 0.17 3.24 -3.19", "Ir 2.89 -1.48 -3.19", "Ir 2.81 1.62 -5.38", "Ir 1.47 -0.71 -5.39", "Ir 0.12 1.62 -5.39"]}, "run_times": ["the ground state of a slab in VASP, in PBEsol and then RPBE and then r²SCAN (81 atoms): 2,567 s on 16 vCPUs (Intel Xeon).", "a core hole of a slab in VASP, in PBEsol and then RPBE and then r²SCAN, 4 runs (81 atoms): 1,855 to 4,256 s each on 16 vCPUs (AMD EPYC, Intel Xeon)."]}